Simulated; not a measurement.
{"series": "Loss of Me from MHMe as a radical, in the gas", "what_changes": "the central atom, M", "about": "These values are gathered from the members' own records, and the series may have further members that aren't given here. A pair of members is compared in the methods that have both. The methods disagree on it if two put it in opposite orders, each by more than any stated margin, and it's otherwise too close to tell if one is within that margin. Signs are counted likewise. A percentage is null where the mean size is within the margin. Agreement between methods doesn't show that they're right.", "quantities": [{"quantity": "the reaction's enthalpy at 298 K, in kJ/mol", "methods_and_checks": ["Single points, in Gaussian bases, on PBE0-D3(BJ) structures, with shared vibrational and spin–orbit terms. CCSD(T) is in a triple-zeta basis, with MP2's correction to quadruple zeta. A member may never have been made. The check that follows covers only the members that are marked as within it. On 36 measured main-group bond enthalpies (nearly all to H, halogens or alkyls, and none of them to Ga or In), ωB97M-V is off by a mean of 10 kJ/mol (3.1%), and passes the marks that were set beforehand."], "members": [{"member": "ZnHMe", "note": "Bonds like this one missed the check: ωB97M-V puts the first bonds of ZnEt2, CdMe2 and HgMe2 15 to 26% over their measured values, and CCSD(T) is high too.", "ωB97M-V": 311.9, "PBE0-D3(BJ)": 298.5, "r²SCAN-D4": 288.8, "ωB97M(2)": 315.7, "CCSD(T)": 322.1}, {"member": "SeHMe", "note": "It's within the check.", "ωB97M-V": 261.2, "PBE0-D3(BJ)": 263.4, "r²SCAN-D4": 247.5, "ωB97M(2)": 269.6, "CCSD(T)": 262.4}, {"member": "TeHMe", "note": "It's within the check. TeH has a degenerate ground state, whose spin–orbit lowering (about 22 kJ/mol to first order) is treated only roughly, and may be missed in part or wholly. Every method shares that error.", "ωB97M-V": 216.7, "PBE0-D3(BJ)": 219.0, "r²SCAN-D4": 201.9, "ωB97M(2)": 225.2, "CCSD(T)": 219.4}], "agreement": {"margin": 4.0, "all methods": {"on_each_member's_sign": {"agree": 3, "disagree": 0}, "on_each_pair's_order": {"agree": 3, "disagree": 0}}, "PBE0-D3(BJ) against ωB97M-V": {"on_each_member's_sign": {"agree": 3, "disagree": 0}, "on_each_pair's_order": {"agree": 3, "disagree": 0}, "mean_difference": -2.97, "mean_absolute_difference_as_percent_of_the_mean_size": 2.3, "mean_absolute_difference_in_changes_between_members_as_percent_of_their_mean_size": 16.5}, "r²SCAN-D4 against ωB97M-V": {"on_each_member's_sign": {"agree": 3, "disagree": 0}, "on_each_pair's_order": {"agree": 3, "disagree": 0}, "mean_difference": -17.2, "mean_absolute_difference_as_percent_of_the_mean_size": 6.5, "mean_absolute_difference_in_changes_between_members_as_percent_of_their_mean_size": 9.9}, "ωB97M(2) against ωB97M-V": {"on_each_member's_sign": {"agree": 3, "disagree": 0}, "on_each_pair's_order": {"agree": 3, "disagree": 0}, "mean_difference": 6.9, "mean_absolute_difference_as_percent_of_the_mean_size": 2.6, "mean_absolute_difference_in_changes_between_members_as_percent_of_their_mean_size": 4.9}, "CCSD(T) against ωB97M-V": {"on_each_member's_sign": {"agree": 3, "disagree": 0}, "on_each_pair's_order": {"agree": 3, "disagree": 0}, "mean_difference": 4.7, "mean_absolute_difference_as_percent_of_the_mean_size": 1.8, "mean_absolute_difference_in_changes_between_members_as_percent_of_their_mean_size": 9.5}}}, {"quantity": "the length of the bond that breaks, in Å", "methods_and_checks": ["Relaxed in PBE0-D3(BJ), in the DFT code. On 33 measured gas-phase bond lengths, PBE0-D3(BJ) is off by a mean of 0.009 Å (0.5%), and passes the marks that were set beforehand."], "members": [{"member": "ZnHMe", "PBE0-D3(BJ)": 1.926}, {"member": "SeHMe", "PBE0-D3(BJ)": 1.948}, {"member": "TeHMe", "PBE0-D3(BJ)": 2.141}]}]}